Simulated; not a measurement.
{"material": "amorphous SiO₂/largely crystalline HfO₂ with an oxide layer of 50% Gd and 50% La, at 10.9×10¹⁴ cations/cm²", "family": "thinner and thicker dipole layers between amorphous silica and largely crystalline hafnia", "design": {"dopant": "Gd", "codopant": "La", "share": 50, "cations": 12}, "added_cations_1e14_per_cm2": {"Gd": 5.44, "La": 5.44}, "method": "Learned potentials made this structure. NEP89 quenched the two films, and PET-MAD relaxed them, and then, with every mass set to 25 u, melted the middle of the stack at 5000 K, held it at 3200 K for 4.5 ps, cooled it to 1400 K in 9 ps and then to 100 K, and relaxed it. r²SCAN in VASP at 420 eV (PAW, Γ point, dipole correction) then relaxed it for up to 12 steps, towards 0.12 eV/Å. Atoms tagged 0 stayed where the potentials put them, and those tagged 2 moved as one body. A threshold shift is the vacuum step of a blank, which is the same stack with a layer of HfO₂, less this stack's. The learned potential is poor for open 4f shells, so it melted Y in place of Gd, and only the DFT relaxation tells the two apart. There Gd is trivalent, with its 4f electrons held in the core, so their levels are left out of the gap. Our DFT code has no PAW file of Eu, Gd or Yb with 4f in the core, so VASP calculated these cells. The undoped ones are our DFT code's. The blank's layer has as many cations as this one. What HSE06 adds to the blank is taken from a blank with eight. No cell was tested for whether bonds still join the silica to the hafnia.", "check_against_measurements": "At this dose the method failed its check. With La, Al and Y, mean shifts from the blank were 0.37 V off, where predicting no shift gives 0.29, though the three came out in the measured order. From the stack with no layer, which wasn't the check's zero, they were 0.20 V off. The measured values were interpolated or scaled from other doses, and the other elements and quantities are unchecked at this one. Measured with Gd alone, in other stacks: about −0.35 V from a cap of unknown dose, though +0.11 V without the gate's silicon overlayer (Caraveo-Frescas et al., Applied Physics Letters, 2012). Measured with La alone, in other stacks: −55 mV for each 10¹⁴/cm² (Suarez-Segovia et al., IEEE Electron Device Letters), and −0.35 V from a cap of unknown dose (Sato et al., VLSI Symposium 2008).", "limits": "There is no silicon channel, gate metal or fixed charge, and the layer was put at the interface by hand. The potentials have no explicit long-range electrostatics. PET-MAD's energies favour large dipoles more than r²SCAN's do, so it probably exaggerates differences between layers. The slab's free faces can set its gap. The melt's height is fixed by an assumed volume for each oxide, which the added thickness mostly repeats.", "note": "This is one small glass. Its step scatters from glass to glass by 0.6 to 1.2 V, depending on the layer, so only the mean of many is a prediction. A state's shares are of its weight inside VASP's PAW spheres, and another division would give other shares.", "zero_of_the_shifts": "The blank only adds HfO₂ to HfO₂, which should shift nothing, yet its vacuum step lies 0.41 ± 0.05 V from that of the stack with no layer, for an unknown cause. So the zero of these shifts is unsure by about that much, and those from the blank were mostly more negative than the measured ones.", "threshold_shift_of_all_cells_V": {"mean": -0.717, "standard_error": 0.077, "cells": 127, "mean_from_the_stack_with_no_layer": -0.307}, "r2SCAN": {"vacuum_step_hafnia_less_silica_eV": -0.396, "slab_gap_eV": 4.245, "highest_filled_state_shares": {"O": 0.89, "Si": 0.0, "Hf": 0.02, "Gd": 0.03, "La": 0.05}, "lowest_empty_state_shares": {"O": 0.13, "Si": 0.02, "Hf": 0.08, "Gd": 0.37, "La": 0.4}, "threshold_shift_V": -1.52, "largest_force_left_eV_per_angstrom": 0.197, "dopants": {"Gd": {"effective_coordination_number": 5.31, "oxygen_bond_angstrom": 2.291, "share_of_its_oxygens_on_Si": 0.33, "share_of_its_oxygens_on_Hf": 0.46}, "La": {"effective_coordination_number": 5.4, "oxygen_bond_angstrom": 2.436, "share_of_its_oxygens_on_Si": 0.56, "share_of_its_oxygens_on_Hf": 0.24}}, "Si_O_Si_bridges": 41, "oxygens_on_one_Si": 14, "O_O_bonds": 0}, "structure_from_the_learned_potentials": {"cell_angstrom": [10.5, 10.5, 31.0], "elements": "O Si Si Si O O O Si O O O Si Si O Si O Si Si Si O Si O O Si O O O Si Si O O O O O Si O O Si O O Si O O O O Si O O Si O O O O Si O Si O O O Si Si O O Si O O O O O O O O O O O O O O O Hf O O O Hf O O O Hf O O Hf O Hf O O O O Hf O O O Hf O O Hf O O Hf Hf Hf O O O Hf O Hf O O O O O Hf Hf Hf Hf O O O Hf Hf O O Hf O O O Hf Hf Hf O Hf O O O Gd O La O La O La O O O O La O Gd O Gd Gd La O O O O O O La O Gd Gd O O", "tags": "001111000001101110010001101001100011101001111100110101001111100011011110122121111112121212212111211222211221211221212212121221111222122211212221111111111111111111111111111111", "positions_angstrom": [[3.377, 3.662, 6.001], [4.443, 4.417, 6.984], [7.207, 6.636, 9.141], [2.375, 1.652, 14.417], [9.581, 8.87, 11.796], [2.398, 6.462, 13.613], [4.053, 10.207, 8.449], [3.452, 9.07, 7.446], [10.32, 10.194, 5.814], [0.429, 7.787, 7.097], [9.6, 4.135, 7.312], [3.584, 9.295, 11.779], [4.313, 0.194, 9.942], [0.727, 4.237, 5.357], [4.603, 3.106, 15.59], [2.765, 2.809, 10.607], [2.703, 6.516, 12.025], [1.226, 7.245, 8.446], [0.24, 4.218, 8.431], [4.184, 4.692, 15.728], [5.361, 7.169, 6.929], [0.87, 9.965, 8.269], [9.397, 2.346, 5.323], [9.519, 8.616, 10.186], [0.632, 1.279, 10.236], [4.699, 8.564, 6.542], [5.078, 3.945, 11.074], [9.644, 3.925, 5.725], [10.428, 0.563, 8.944], [4.1, 7.257, 16.446], [9.249, 10.102, 9.527], [4.219, 6.012, 6.862], [7.773, 5.666, 7.956], [6.551, 6.678, 5.937], [1.625, 1.934, 11.376], [4.291, 6.31, 11.714], [10.256, 3.992, 9.932], [0.819, 9.331, 6.769], [3.776, 2.499, 14.306], [2.749, 7.837, 8.284], [1.814, 3.294, 6.203], [8.296, 7.676, 9.698], [1.232, 2.623, 15.081], [3.876, 9.227, 13.338], [2.52, 0.295, 15.28], [3.902, 5.739, 17.009], [6.019, 4.172, 6.592], [0.948, 5.666, 8.542], [5.652, 5.393, 11.581], [4.922, 1.679, 9.804], [9.992, 1.498, 7.691], [9.93, 9.937, 14.198], [1.41, 1.772, 5.793], [4.221, 3.16, 9.951], [2.364, 9.515, 6.318], [7.235, 5.285, 6.447], [7.086, 6.35, 15.652], [1.736, 5.474, 11.233], [0.396, 7.875, 9.724], [0.336, 4.602, 11.347], [8.754, 9.607, 13.071], [4.112, 3.984, 8.509], [5.928, 7.349, 8.457], [10.37, 1.303, 6.109], [6.659, 5.805, 10.388], [1.848, 1.216, 12.884], [1.483, 3.366, 7.801], [0.683, 3.16, 12.088], [2.969, 0.161, 10.947], [6.431, 5.63, 12.964], [2.506, 8.082, 11.514], [8.346, 4.826, 5.33], [8.761, 0.076, 18.192], [3.366, 5.3, 23.859], [10.364, 0.049, 23.856], [6.396, 9.252, 15.961], [6.864, 7.827, 23.669], [8.864, 3.959, 21.235], [5.147, 3.949, 21.847], [3.284, 8.084, 21.53], [5.112, 6.672, 22.012], [1.656, 1.413, 21.955], [1.541, 9.18, 21.785], [10.366, 3.826, 25.245], [8.642, 9.18, 21.758], [8.614, 2.532, 25.616], [8.541, 1.469, 22.0], [1.615, 1.162, 24.139], [1.509, 0.955, 18.222], [5.114, 7.784, 25.624], [3.366, 3.824, 25.242], [8.569, 6.674, 21.896], [5.117, 1.162, 24.139], [1.644, 4.001, 21.862], [1.583, 6.664, 22.009], [5.06, 10.25, 18.172], [3.364, 2.573, 23.656], [8.502, 0.093, 20.325], [5.126, 1.418, 21.95], [1.619, 4.972, 25.676], [3.365, 0.046, 23.853], [8.615, 6.418, 24.156], [1.614, 2.532, 25.61], [8.539, 7.027, 18.221], [1.698, 5.355, 20.346], [8.615, 10.229, 25.673], [10.366, 5.302, 23.863], [6.862, 8.017, 21.566], [10.364, 9.082, 25.251], [1.55, 0.146, 20.335], [3.31, 6.659, 20.093], [5.115, 2.531, 25.611], [10.358, 2.577, 23.658], [8.483, 5.489, 19.729], [5.116, 4.971, 25.674], [10.321, 7.897, 21.527], [10.356, 7.829, 23.67], [8.612, 7.786, 25.631], [6.702, 6.72, 19.998], [6.864, 2.575, 23.656], [4.144, 2.215, 16.887], [8.614, 1.165, 24.141], [6.929, 2.845, 21.466], [5.117, 6.414, 24.152], [6.866, 3.824, 25.244], [8.855, 4.165, 18.226], [5.03, 9.174, 21.642], [8.729, 2.073, 16.233], [5.098, 0.101, 20.186], [3.365, 9.08, 25.248], [6.867, 5.3, 23.861], [1.616, 10.227, 25.67], [10.454, 2.822, 21.533], [5.114, 10.227, 25.671], [1.612, 7.786, 25.623], [8.617, 4.973, 25.677], [5.105, 5.394, 20.348], [3.468, 2.792, 21.617], [6.865, 9.08, 25.25], [3.45, 4.13, 19.988], [1.615, 6.415, 24.153], [6.866, 0.047, 23.856], [3.363, 7.825, 23.668], [6.85, 1.413, 19.974], [9.955, 8.623, 17.807], [6.753, 4.234, 19.959], [5.58, 7.721, 14.332], [4.957, 9.46, 10.836], [6.72, 0.779, 16.787], [0.812, 3.594, 19.472], [9.528, 2.039, 14.025], [2.416, 5.18, 17.469], [6.86, 9.341, 19.937], [8.18, 0.589, 12.828], [6.202, 2.942, 15.542], [6.329, 7.753, 17.76], [9.309, 4.407, 14.827], [8.573, 6.304, 13.737], [10.402, 6.987, 14.888], [7.758, 4.372, 16.323], [2.702, 2.918, 18.348], [1.378, 8.731, 14.39], [5.06, 5.556, 18.147], [1.34, 8.718, 16.798], [3.159, 9.468, 19.821], [10.449, 6.376, 20.03], [7.732, 8.41, 13.493], [9.766, 5.392, 12.187], [1.103, 5.146, 15.151], [10.213, 1.324, 20.152], [2.97, 10.048, 17.317], [9.93, 2.139, 18.054], [3.41, 1.509, 20.004], [10.421, 9.238, 19.858]]}, "structure_after_r2SCAN": {"cell_angstrom": [10.5, 10.5, 31.0], "elements": "O Si Si Si O O O Si O O O Si Si O Si O Si Si Si O Si O O Si O O O Si Si O O O O O Si O O Si O O Si O O O O Si O O Si O O O O Si O Si O O O Si Si O O Si O O O O O O O O O O O O O O O Hf O O O Hf O O O Hf O O Hf O Hf O O O O Hf O O O Hf O O Hf O O Hf Hf Hf O O O Hf O Hf O O O O O Hf Hf Hf Hf O O O Hf Hf O O Hf O O O Hf Hf Hf O Hf O O O Gd O La O La O La O O O O La O Gd O Gd Gd La O O O O O O La O Gd Gd O O", "tags": "001111000001101110010001101001100011101001111100110101001111100011011110122121111112121212212111211222211221211221212212121221111222122211212221111111111111111111111111111111", "positions_angstrom": [[3.377, 3.662, 6.001], [4.443, 4.417, 6.984], [7.206, 6.629, 9.133], [2.251, 1.363, 14.361], [9.624, 8.782, 11.789], [2.316, 6.391, 13.432], [4.053, 10.207, 8.449], [3.452, 9.07, 7.446], [10.32, 10.194, 5.814], [0.429, 7.787, 7.097], [9.6, 4.135, 7.312], [3.617, 9.23, 11.695], [4.359, 0.193, 9.927], [0.727, 4.237, 5.357], [4.648, 2.868, 15.094], [2.768, 2.677, 10.526], [2.764, 6.459, 11.88], [1.226, 7.245, 8.446], [0.24, 4.218, 8.431], [4.124, 4.435, 15.268], [5.361, 7.169, 6.929], [0.87, 9.965, 8.269], [9.397, 2.346, 5.323], [9.521, 8.597, 10.171], [0.606, 1.249, 10.244], [4.699, 8.564, 6.542], [5.03, 3.871, 11.029], [9.644, 3.925, 5.725], [10.428, 0.563, 8.944], [4.062, 6.921, 16.283], [9.251, 10.086, 9.527], [4.219, 6.012, 6.862], [7.773, 5.666, 7.956], [6.551, 6.678, 5.937], [1.654, 1.818, 11.365], [4.382, 6.291, 11.707], [10.304, 3.954, 9.941], [0.819, 9.331, 6.769], [3.598, 2.224, 13.985], [2.749, 7.837, 8.284], [1.814, 3.294, 6.203], [8.288, 7.663, 9.699], [1.2, 2.275, 15.258], [3.843, 9.08, 13.245], [2.457, -0.056, 15.08], [3.893, 5.331, 16.673], [6.019, 4.172, 6.592], [0.948, 5.666, 8.542], [5.662, 5.27, 11.502], [4.982, 1.659, 9.742], [9.992, 1.498, 7.691], [9.654, 9.703, 14.207], [1.41, 1.772, 5.793], [4.204, 3.097, 9.897], [2.364, 9.515, 6.318], [7.235, 5.285, 6.447], [7.026, 6.109, 15.393], [1.944, 5.356, 11.02], [0.396, 7.867, 9.713], [0.524, 4.557, 11.298], [8.586, 9.406, 12.977], [4.112, 3.984, 8.509], [5.928, 7.349, 8.457], [10.37, 1.303, 6.109], [6.669, 5.743, 10.342], [1.574, 1.002, 12.848], [1.483, 3.366, 7.801], [0.848, 3.143, 12.09], [3.004, 0.158, 10.955], [6.444, 5.328, 12.875], [2.57, 8.01, 11.325], [8.346, 4.826, 5.33], [8.712, -0.494, 17.626], [3.391, 4.652, 23.277], [10.39, -0.599, 23.274], [6.258, 8.882, 15.574], [6.889, 7.179, 23.087], [8.888, 3.305, 20.753], [5.187, 3.302, 21.281], [3.308, 7.447, 20.98], [5.135, 6.031, 21.467], [1.663, 0.781, 21.383], [1.546, 8.527, 21.213], [10.39, 3.178, 24.663], [8.69, 8.529, 21.182], [8.639, 1.884, 25.034], [8.556, 0.803, 21.436], [1.64, 0.515, 23.557], [1.577, 0.231, 17.773], [5.139, 7.137, 25.042], [3.391, 3.177, 24.66], [8.6, 6.027, 21.333], [5.142, 0.514, 23.557], [1.69, 3.383, 21.289], [1.642, 6.027, 21.434], [5.122, 9.782, 17.746], [3.389, 1.926, 23.073], [8.54, -0.527, 19.764], [5.15, 0.791, 21.423], [1.644, 4.324, 25.094], [3.39, -0.601, 23.271], [8.64, 5.77, 23.574], [1.639, 1.884, 25.027], [8.569, 6.328, 17.72], [1.759, 4.742, 19.753], [8.64, 9.581, 25.091], [10.391, 4.654, 23.281], [6.888, 7.411, 21.038], [10.389, 8.434, 24.669], [1.526, -0.499, 19.77], [3.376, 6.047, 19.54], [5.14, 1.883, 25.029], [10.383, 1.93, 23.076], [8.527, 4.909, 19.306], [5.141, 4.323, 25.092], [10.366, 7.277, 20.946], [10.381, 7.181, 23.088], [8.637, 7.138, 25.049], [6.734, 6.119, 19.505], [6.889, 1.927, 23.074], [4.408, 1.954, 16.429], [8.64, 0.517, 23.559], [6.99, 2.222, 20.914], [5.142, 5.766, 23.57], [6.892, 3.176, 24.662], [8.956, 3.571, 17.831], [5.051, 8.53, 21.117], [8.581, 1.731, 15.793], [5.122, -0.477, 19.735], [3.39, 8.432, 24.666], [6.892, 4.652, 23.279], [1.641, 9.58, 25.088], [10.518, 2.206, 20.964], [5.139, 9.579, 25.088], [1.637, 7.138, 25.041], [8.642, 4.325, 25.095], [5.152, 4.76, 19.823], [3.491, 2.188, 21.056], [6.89, 8.432, 24.668], [3.497, 3.513, 19.427], [1.64, 5.767, 23.571], [6.891, -0.601, 23.274], [3.388, 7.177, 23.085], [6.875, 0.814, 19.436], [9.87, 8.046, 17.063], [6.81, 3.635, 19.426], [5.436, 7.374, 14.102], [4.997, 9.445, 10.785], [6.629, 0.425, 16.357], [0.866, 2.964, 18.944], [9.369, 1.847, 13.723], [2.411, 4.781, 17.143], [6.876, 8.75, 19.451], [8.021, 0.366, 12.631], [6.227, 2.752, 14.862], [6.381, 7.324, 17.407], [9.27, 4.152, 14.579], [8.502, 6.11, 13.555], [10.176, 6.813, 14.871], [7.674, 4.069, 16.099], [2.718, 2.239, 17.781], [1.182, 8.565, 14.0], [5.158, 4.997, 17.649], [1.382, 8.099, 16.271], [3.194, 8.84, 19.307], [10.497, 5.733, 19.512], [7.575, 8.167, 13.189], [10.081, 5.461, 12.171], [0.983, 4.972, 14.973], [10.228, 0.712, 19.592], [3.099, 9.222, 16.927], [10.012, 1.58, 17.47], [3.456, 0.898, 19.483], [10.412, 8.612, 19.264]]}, "run_times": ["melt and quench of 2 cells with the learned potential PET-MAD, 64 runs (174 atoms): 2,532 to 4,941 s each on 4 vCPUs (AMD EPYC, Intel Xeon).", "r²SCAN relaxation in VASP, 127 runs (174 atoms): 2,236 to 8,205 s each on 16 vCPUs (AMD EPYC, Intel Xeon).", "HSE06 single point in VASP, 4 runs (174 atoms): 1,864 to 2,504 s each on 16 vCPUs (AMD EPYC, Intel Xeon)."]}